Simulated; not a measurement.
{"formula": "Tl2CaInBr5", "space_group": "Cmc2_1", "property": "electric field gradients and quadrupole couplings", "method": {"name": "r²SCAN+rVV10", "program": "dft", "known_error": "In our tests on 74 crystals, 83 quadrupole couplings of various elements lay typically 10% from the measured ones, and within 25% four times in five, though small ones can be far off."}, "notes": ["The gradients are for atoms at rest. Vzz is the tensor's principal value of largest size. A coupling is the size of eQVzz/h, for the isotope's tabulated quadrupole moment Q (Stone, IAEA, INDC(NDS)-0833, 2021). A site's number counts its element's sites in the structure's order.", "Spin–orbit coupling is left out, which can move the gradients at and beside Tl and In. In our tests it moved some heavy elements' by next to nothing, and Bi's in Bi₂Se₃ by over half.", "We haven't compared a gradient at Tl1 and Tl2 with measurement, so the known error doesn't cover it.", "The remaining notes are on the crystal's structure and ground state.", "Without spin–orbit coupling, the gap in r²SCAN+rVV10 of a halide of Tl or Pb is typically about 10% too narrow.", "With spin–orbit coupling a gap in r²SCAN+rVV10 is usually too narrow, so it needn't be nearer the real one than the gap without."], "caution": "Some of these results are doubtful; see the notes after them.", "values": {"sites": {"Tl1": {"Vzz_1e21_V_per_m2": -9.34, "asymmetry": 0.91}, "Tl2": {"Vzz_1e21_V_per_m2": -6.86, "asymmetry": 0.1}, "Ca": {"Vzz_1e21_V_per_m2": -0.65, "asymmetry": 0.71, "isotope": "43Ca", "quadrupole_coupling_size_MHz": 0.642, "highest_NQR_line_MHz": 0.13}, "In": {"Vzz_1e21_V_per_m2": -5.1, "asymmetry": 0.44, "isotope": "115In", "quadrupole_coupling_size_MHz": 95.2, "highest_NQR_line_MHz": 15.6}, "Br1": {"Vzz_1e21_V_per_m2": 5.41, "asymmetry": 0.73, "Vzz_axis": "at 67° to its shortest bond (to Ca)", "isotope": "79Br", "quadrupole_coupling_size_MHz": 40.4, "highest_NQR_line_MHz": 21.9}, "Br2": {"Vzz_1e21_V_per_m2": -2.18, "asymmetry": 0.03, "Vzz_axis": "at 59° to its shortest bond (to Ca)", "isotope": "79Br", "quadrupole_coupling_size_MHz": 16.3, "highest_NQR_line_MHz": 8.13}, "Br3": {"Vzz_1e21_V_per_m2": 4.17, "asymmetry": 0.32, "Vzz_axis": "towards a neighbouring In", "isotope": "79Br", "quadrupole_coupling_size_MHz": 31.1, "highest_NQR_line_MHz": 15.8}, "Br4": {"Vzz_1e21_V_per_m2": -3.76, "asymmetry": 0.57, "Vzz_axis": "along a", "isotope": "79Br", "quadrupole_coupling_size_MHz": 28.0, "highest_NQR_line_MHz": 14.8}, "Br5": {"Vzz_1e21_V_per_m2": -5.33, "asymmetry": 0.85, "Vzz_axis": "towards a neighbouring In", "isotope": "79Br", "quadrupole_coupling_size_MHz": 39.8, "highest_NQR_line_MHz": 22.2}}}, "structure": {"cell": {"a": 4.188, "b": 19.571, "c": 15.325}, "sites": [["Tl", "4a", 0, 0.0671, 0], ["Tl", "4a", 0, 0.1354, 0.3386], ["Ca", "4a", 0, 0.2425, 0.5994], ["In", "4a", 0, 0.4451, 0.1859], ["Br", "4a", 0, 0.102, 0.5492], ["Br", "4a", 0, 0.2355, -0.0295], ["Br", "4a", 0, 0.2902, 0.2255], ["Br", "4a", 0, 0.3798, 0.6614], ["Br", "4a", 0, 0.4923, 0.8759]], "relaxed_in": "r²SCAN+rVV10", "starting_structure": "a calculated one from the Alexandria database"}, "ground_state": {"method": "r²SCAN+rVV10", "program": "dft", "energy_above_hull_meV_per_atom": 67, "magnetic_order": "none"}, "notes_on_the_results": {"notes": ["By Löwdin's projections, Br1's p orbital along the axis of Vzz holds 1.75 electrons, and the two across it 1.81 each on average; Br3's p orbital along the axis of Vzz holds 1.76 electrons, and the two across it 1.84 each on average; Br5's p orbital along the axis of Vzz holds 1.82 electrons, and the two across it 1.77 each on average. These counts move charge from anions to cations, so they compare only between sites with like neighbours, and to about 0.03 electron. In our tests an imbalance of under 0.2 electron followed the gradient poorly.", "Where the asymmetry is near 1, Vzz's sign and axis say little.", "The remaining notes are on the crystal's structure and ground state.", "The crystal's relaxation moved far from the starting structure."]}, "run_times": {"this_property": ["r²SCAN+rVV10 single point with electric field gradients (18 atoms, 80 k-points): 20 s on 16 vCPUs (Intel Xeon).", "r²SCAN+rVV10 single point (18 atoms, 80 k-points): 30 s on 16 vCPUs (Intel Xeon).", "Together these used 13 vCPU-minutes."]}}